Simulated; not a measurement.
{"material": "PtTeS on WTeSe", "family": "stacked monolayers of transition-metal dichalcogenides", "design": {"first": "WTeSe", "second": "PtTeS"}, "what": "The band offsets of one monolayer on another. The barrier for an electron is the second sheet's conduction edge less the first's, and for a hole the first's valence edge less the second's. Where a sheet's two faces are of different elements, the one named last faces the other sheet. A polar sheet's free structure may be given either way up. No sheet's stability was tested. Structures are Cartesian, in Å.", "method": "Each free sheet is relaxed in r²SCAN+rVV10 within its structure type, after a rough relaxation in PBEsol. Its band edges against the vacuum are HSE06's, with r²SCAN's shift by spin–orbit coupling. A slightly strained common cell, relaxed in r²SCAN+rVV10, adds the dipole that joining makes. It stands for a twisted or incommensurate stack, on which the spacing and binding depend. The sheets' mixing of states and screening of each other are left out, as are excitons, and an alloy is one ordered cell. All is in VASP, without spin polarisation.", "check_against_measurements": {"summary": "Five measured barriers for electrons, all between dichalcogenides of Mo, W or Pt, were missed by 0.07 eV on average, and the difference between two that share a sheet by 0.13 eV, against 0.29 for predicting no change. Three are differences of excitons' energies that neglect their binding, so are probably too small (Baranowski 2017, Catanzaro 2023, Zhao 2024), one is converted from a valence offset (Li 2021, with Goryca 2019's gaps), and the only one from tunnelling spectra was missed by 0.26 eV (Zhang 2025). No polar sheet, no sheet of Zr, Hf or Pd, and no gap or binding energy was checked.", "properties": {"barrier for electrons": {"bar": "missed, with only five measured junctions and four independent changes, where it asks for six of each (their error in a change was 0.13 eV, against 0.29 for predicting none)", "least_change_taken_as_resolved": "0.3 eV"}}, "failed": {"barrier for holes": "an error in a change of 1.12 eV, against a bar of 0.35 and 1.07 for predicting no change, mostly through three doubtful measurements among nine"}}, "caution": "Some of these results are doubtful; see the notes after them.", "first": {"name": "WTeSe", "formula": "WTeSe", "structure_type": "trigonal prisms, like MoS₂", "edges_against_the_facing_vacuum_eV": {"r2SCAN": {"valence": -5.487, "conduction": -4.011}, "HSE06": {"valence": -5.675, "conduction": -3.876}, "HSE06_with_spin_orbit_shift": {"valence": -5.42, "conduction": -3.926}}, "edges_in_this_cell's_zone": ["K", "K"], "gap_eV": 1.493, "least_direct_gap_eV": 1.493, "vacuum_rise_from_far_to_facing_side_eV": 0.772, "before_relaxing": {"symbols": ["Se", "W", "Te"], "cell": [[3.3667, 0.0, 0.0], [-1.68335, 2.915648, 0.0], [0.0, 0.0, 17.626594]], "positions": [[-0.0, 1.943765, 7.0], [0.0, 0.0, 8.681272], [-0.0, 1.943765, 10.626594]]}, "relaxed": {"symbols": ["Se", "W", "Te"], "cell": [[3.420132, 0.0, 0.0], [-1.710066, 2.961921, 0.0], [0.0, 0.0, 17.471381]], "positions": [[-0.0, 1.974614, 7.0], [-0.0, 0.0, 8.614194], [-0.0, 1.974614, 10.471381]]}}, "second": {"name": "PtTeS", "formula": "PtTeS", "structure_type": "octahedra, like CdI₂", "edges_against_the_facing_vacuum_eV": {"r2SCAN": {"valence": -6.576, "conduction": -5.498}, "HSE06": {"valence": -6.78, "conduction": -5.339}, "HSE06_with_spin_orbit_shift": {"valence": -6.597, "conduction": -5.367}}, "edges_in_this_cell's_zone": ["Γ", "K"], "gap_eV": 1.23, "least_direct_gap_eV": 1.786, "vacuum_rise_from_far_to_facing_side_eV": 1.621, "before_relaxing": {"symbols": ["S", "Pt", "Te"], "cell": [[3.4463, 0.0, 0.0], [-1.72315, 2.984583, 0.0], [0.0, 0.0, 17.243592]], "positions": [[-0.0, 1.989722, 7.0], [0.0, 0.0, 8.359818], [1.72315, 0.994861, 10.243592]]}, "relaxed": {"symbols": ["S", "Pt", "Te"], "cell": [[3.755893, 0.0, 0.0], [-1.877947, 3.252699, 0.0], [0.0, 0.0, 16.6527]], "positions": [[-0.0, 2.168466, 7.0], [-0.0, 0.0, 8.208981], [1.877947, 1.084233, 9.6527]]}}, "alignment": "type II, with electrons in PtTeS and holes in WTeSe, 0.32 eV apart", "barriers_from_first_into_second_eV": {"electron": -1.177, "hole": 0.914}, "stack": {"principal_strains": [[-0.0156, -0.0156], [0.0164, 0.0164]], "spacing_A": 3.333, "rigid_binding_meV_per_A2": 16.8, "rise_of_second_sheet_by_the_dipole_eV": 0.264, "before_relaxing": {"symbols": ["Se", "W", "Te", "Se", "W", "Te", "Se", "W", "Te", "Se", "W", "Te", "Se", "W", "Te", "Se", "W", "Te", "Se", "W", "Te", "Se", "W", "Te", "Se", "W", "Te", "S", "Pt", "Te", "S", "Pt", "Te", "S", "Pt", "Te", "S", "Pt", "Te", "S", "Pt", "Te", "S", "Pt", "Te", "S", "Pt", "Te"], "cell": [[10.10007, 0.0, 0.0], [-5.050035, 8.746918, 0.0], [0.0, 0.0, 23.463081]], "positions": [[0.0, 1.94376, 10.471381], [0.0, 0.0, 8.857187], [0.0, 1.94376, 7.0], [-1.683345, 4.859399, 10.471381], [-1.683345, 2.915639, 8.857187], [-1.683345, 4.859399, 7.0], [-3.36669, 7.775038, 10.471381], [-3.36669, 5.831279, 8.857187], [-3.36669, 7.775038, 7.0], [3.36669, 1.94376, 10.471381], [3.36669, 0.0, 8.857187], [3.36669, 1.94376, 7.0], [1.683345, 4.859399, 10.471381], [1.683345, 2.915639, 8.857187], [1.683345, 4.859399, 7.0], [0.0, 7.775038, 10.471381], [0.0, 5.831279, 8.857187], [0.0, 7.775038, 7.0], [6.73338, 1.94376, 10.471381], [6.73338, 0.0, 8.857187], [6.73338, 1.94376, 7.0], [5.050035, 4.859399, 10.471381], [5.050035, 2.915639, 8.857187], [5.050035, 4.859399, 7.0], [3.36669, 7.775038, 10.471381], [3.36669, 5.831279, 8.857187], [3.36669, 7.775038, 7.0], [6.081469, 1.00304, 13.810381], [7.524336, 2.669119, 15.019362], [5.360035, 3.08564, 16.463081], [3.195734, 3.502159, 13.810381], [4.638602, 5.168239, 15.019362], [2.4743, 5.584759, 16.463081], [-2.575734, 8.500398, 13.810381], [3.917168, 1.41956, 15.019362], [1.752867, 1.83608, 16.463081], [0.31, 6.001279, 13.810381], [1.752867, 7.667358, 15.019362], [-0.411434, 8.083879, 16.463081], [-0.411434, 2.2526, 13.810381], [1.031434, 3.918679, 15.019362], [-1.132868, 4.335199, 16.463081], [3.917168, 7.250839, 13.810381], [0.31, 0.17, 15.019362], [8.245769, 0.58652, 16.463081], [6.802902, 4.751719, 13.810381], [-1.854301, 6.417799, 15.019362], [6.081468, 6.834319, 16.463081]]}, "relaxed": {"symbols": ["Se", "W", "Te", "Se", "W", "Te", "Se", "W", "Te", "Se", "W", "Te", "Se", "W", "Te", "Se", "W", "Te", "Se", "W", "Te", "Se", "W", "Te", "Se", "W", "Te", "S", "Pt", "Te", "S", "Pt", "Te", "S", "Pt", "Te", "S", "Pt", "Te", "S", "Pt", "Te", "S", "Pt", "Te", "S", "Pt", "Te"], "cell": [[10.10007, 0.0, 0.0], [-5.050035, 8.746918, 0.0], [0.0, 0.0, 23.443119]], "positions": [[0.004769, 1.940056, 10.50511], [-0.00033, -0.002031, 8.877639], [0.000613, 1.944169, 7.0], [-1.679187, 4.859489, 10.524327], [8.418294, 2.917805, 8.881102], [-1.682891, 4.859981, 7.002351], [-3.372092, 7.769779, 10.515623], [-3.366783, 5.828697, 8.884063], [-3.366184, 7.773962, 7.0013], [3.367114, 1.939054, 10.523158], [3.366137, -0.001675, 8.884103], [3.367222, 1.943403, 7.002778], [1.68378, 4.859141, 10.524822], [1.686543, 2.916172, 8.882366], [1.683347, 4.859794, 7.002633], [-0.001284, 7.776698, 10.525874], [0.000842, 5.832141, 8.884863], [-0.000636, 7.774854, 7.002474], [6.738014, 1.949345, 10.516617], [6.73004, 0.002449, 8.881492], [6.732924, 1.94465, 7.001765], [5.047488, 4.860364, 10.525054], [5.0495, 2.91632, 8.885244], [5.049742, 4.85911, 7.003171], [3.36101, 7.780631, 10.50939], [3.365551, 5.83095, 8.88395], [3.365562, 7.77465, 7.000592], [6.077055, 0.997892, 13.852165], [7.523432, 2.6696, 15.03473], [5.359572, 3.085334, 16.443119], [3.197701, 3.504496, 13.846962], [4.639641, 5.168024, 15.035956], [2.474611, 5.584493, 16.43953], [-2.567041, 8.507186, 13.851912], [3.916707, 1.418924, 15.03523], [1.752901, 1.836648, 16.43898], [0.308573, 5.999812, 13.843676], [1.751428, 7.666621, 15.031556], [-0.411214, 8.0837, 16.436529], [-0.419209, 2.257392, 13.860626], [1.03102, 3.920538, 15.033421], [-1.133371, 4.335505, 16.437074], [3.924265, 7.242505, 13.858455], [0.311224, 0.169694, 15.032368], [8.245594, 0.586118, 16.436344], [6.799411, 4.753012, 13.847166], [-1.852982, 6.41741, 15.030643], [6.082308, 6.834259, 16.438131]]}}, "notes_on_the_results": {"warnings": ["Whatever its alignment is said to be, the junction has next to no gap, by HSE06's or r²SCAN's edges or at the k-points of the strained stack. Electrons can then cross between the sheets, which the stack's coarse k-mesh counts badly, so the dipole, the barriers and the type of alignment are unreliable."]}, "run_times": ["r²SCAN+rVV10 relaxation of a free sheet in VASP, on 9×9 k-points (3 atoms): 325 s on 16 vCPUs (Intel Xeon).", "r²SCAN and HSE06 bands of a free sheet in VASP, on 18×18 k-points (3 atoms): 241 s on 16 vCPUs (Intel Xeon).", "r²SCAN bands of a free sheet with spin–orbit coupling in VASP, on 36×36 k-points (3 atoms): 333 s on 16 vCPUs (AMD EPYC).", "r²SCAN+rVV10 relaxation of a free sheet in VASP, on 8×8 k-points (3 atoms): 341 s on 16 vCPUs (Intel Xeon).", "r²SCAN and HSE06 bands of a free sheet in VASP, on 12×12 k-points (3 atoms): 122 s on 16 vCPUs (AMD EPYC).", "r²SCAN bands of a free sheet with spin–orbit coupling in VASP, on 24×24 k-points (3 atoms): 206 s on 16 vCPUs (Intel Xeon).", "r²SCAN+rVV10 search for the stack's spacing in VASP, on 2×2 k-points (48 atoms): 846 s on 16 vCPUs (Intel Xeon).", "r²SCAN+rVV10 relaxation of the stack in VASP, on 2×2 k-points (48 atoms): 1,008 s on 16 vCPUs (AMD EPYC).", "r²SCAN+rVV10 energy and dipole of the stack in VASP, on 2×2 k-points (48 atoms): 411 s on 16 vCPUs (AMD EPYC).", "r²SCAN+rVV10 energy and dipole of the stack's lower sheet in VASP, on 2×2 k-points (27 atoms): 372 s on 16 vCPUs (AMD EPYC).", "r²SCAN+rVV10 energy and dipole of the stack's upper sheet in VASP, on 2×2 k-points (21 atoms): 235 s on 16 vCPUs (AMD EPYC)."]}